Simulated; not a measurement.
{"formula": "TiFeRuGa", "space_group": "I-4m2", "property": "relaxed structure and formation energy", "method": {"name": "r²SCAN", "program": "dft", "known_error": "On magnetic metals in our tests, it missed measured formation enthalpies by 0.08 eV per atom and volumes by 2% on average. Its competing phases and elements may have used any of our builds. Put on one zero, their energies agreed within 0.13 meV per atom in nine of ten, but about one magnetic run in fifty ended in another state."}, "notes": ["A learned potential took the relaxation's first steps, and DFT finished it. No distortion of lower symmetry was looked for, except any that an order of spins or orbitals brings, so the crystal may be unstable against one.", "The hull is built from a list of measured and predicted phases of these elements, in the same method. Most of those were relaxed by a learned potential and then loosely by DFT, which in a few left the potential's cell as it was.", "In our tests the cohesive energies of 22 transition metals missed by 0.4 eV per atom on average, and a compound carries its elements' errors in proportion.", "The states at the Fermi level are averaged over about 0.1 eV.", "Our list of phases has no other structure of this formula, so none was compared.", "r²SCAN puts the magnetic metals Cr, Fe and Co too low in energy beside many of their compounds, so one that has been made can seem unstable, most of all where that element is among its competing phases. In our tests, the formation energies of CoSb, Co₂P, Zr₂Co, HfCo₂, FeGe, FeSi and Cr₃Si lay about 0.1 to 0.2 eV per atom above measured ones, but those of Pt's alloys with Cr or Fe (CrPt₃, FePt, FePt₃ and Fe₃Pt) lay about as far below.", "A non-collinear magnetic order, of which none was calculated, may be lower.", "r²SCAN can give a metal moments that are too large, or that the real one lacks, and can choose the wrong order."], "caution": "Some of these results are doubtful; see the notes after them.", "structure": {"cell": {"a": 4.161, "c": 6.188}, "sites": [["Ti", "2a", 0, 0, 0], ["Fe", "2c", 0, 0.5, 0.25], ["Ru", "2d", 0, 0.5, 0.75], ["Ga", "2b", 0, 0, 0.5]], "relaxed_in": "r²SCAN", "before_relaxation": {"source": "a calculated one from the Open Quantum Materials Database", "space_group": "F-43m", "cell": {"a": 5.975}, "sites": [["Ti", "4a", 0, 0, 0], ["Fe", "4c", 0.25, 0.25, 0.25], ["Ru", "4d", 0.75, 0.75, 0.75], ["Ga", "4b", 0.5, 0.5, 0.5]]}}, "values": {"formation_energy_eV_per_atom": -0.429, "energy_above_hull_meV_per_atom": 89, "cohesive_energy_eV_per_atom": 5.05, "band_gap_eV": 0.0, "states_at_fermi_level_per_eV_per_atom": 0.27, "unenhanced_sommerfeld_coefficient_mJ_per_K2_per_mol_of_atoms": 0.63, "density_g_per_cm3": 8.51, "volume_Å3_per_atom": 13.39, "magnetic_order": "antiferromagnetic", "kind_of_order_is_decided_in_this_method": true, "net_moment_μB_per_formula_unit": 0.0, "dimensions_of_bonding": 3, "is_polar": false, "nearest_neighbours_Å": {"Fe–Ga": 2.59, "Ti–Fe": 2.59, "Ti–Ru": 2.59}, "neighbours": {"Ti": "4 Fe at 2.59 Å, 4 Ru at 2.59 Å and 6 Ga (4 at 2.94 and 2 at 3.09 Å)", "Fe": "4 Ti at 2.59 Å, 4 Ga at 2.59 Å and 4 Ru at 2.94 Å", "Ru": "4 Ti at 2.59 Å, 4 Ga at 2.59 Å and 4 Fe at 2.94 Å", "Ga": "4 Fe at 2.59 Å, 4 Ru at 2.59 Å and 6 Ti (4 at 2.94 and 2 at 3.09 Å)"}, "lowest_mixture_of_other_formulas": [{"formula": "Fe3Ga", "space_group": "Pm-3m", "share_of_atoms": 0.333, "formation_energy_eV_per_atom": -0.126, "structure_is_from": "the Materials Project"}, {"formula": "Ti3Ru4Ga", "space_group": "R-3m", "share_of_atoms": 0.333, "formation_energy_eV_per_atom": -0.781, "structure_is_by_analogy": true}, {"formula": "TiGa2", "space_group": "I4_1/amd", "share_of_atoms": 0.167, "formation_energy_eV_per_atom": -0.483, "structure_is_from": "the Materials Project"}, {"formula": "Ti5Ru6Ga", "space_group": "Immm", "share_of_atoms": 0.167, "formation_energy_eV_per_atom": -0.806, "structure_is_from": "Alexandria"}], "energy_above_that_mixture_meV_per_atom": 89}, "notes_on_the_results": {"notes": ["The crystal's relaxation began in space group F-43m with 4 atoms in the primitive cell, and didn't keep that symmetry.", "The formation energy is relative to ω-Ti (lower in r²SCAN than its usual form), ferromagnetic bcc Fe, hcp Ru and α-Ga.", "Against the structure on which the magnetic orders were first compared, the lowest one's relaxation strains the crystal by up to 3.7%.", "It has no gap, as the valence and conduction bands overlap, by at least 0.47 eV."]}, "run_times": {"relaxation_and_ground_state": ["The learned potential PET-OMat, first guess at the structure, which DFT may not use (4 atoms): 7 s on 4 vCPUs (AMD EPYC).", "r²SCAN single point, 6 runs (spin-polarised): from 12 s (4 atoms, 6×6×6 k-mesh) to 51 s (8 atoms, 512 k-points, light settings) on 4 vCPUs (AMD EPYC), summing to 2.4 min.", "r²SCAN single point (8 atoms, 2,048 k-points, spin-polarised): 61 s on 16 vCPUs (AMD EPYC).", "r²SCAN relaxation, 2 runs (4 atoms, 9×9×9 k-mesh, spin-polarised): 17 s (6 steps) and 18 s (5 steps) on 4 vCPUs (AMD EPYC).", "r²SCAN relaxation, 3 runs (spin-polarised): from 11 s (4 atoms, 16×16×16 k-mesh, 3 steps) to 30 s (16 atoms, 200 k-points, 5 steps) on 16 vCPUs (AMD EPYC), summing to 55 s.", "r²SCAN single point, 4 runs (light settings): from 6 s (4 atoms, 1,024 k-points) to 26 s (8 atoms, 512 k-points, spin-polarised) on 4 vCPUs (AMD EPYC), summing to 59 s.", "r²SCAN single point, 3 runs (16 atoms, spin-polarised): from 10 s (256 k-points, light settings) to 53 s (1,024 k-points) on 16 vCPUs (AMD EPYC), summing to 80 s.", "r²SCAN relaxation (8 atoms, 392 k-points, spin-polarised, 5 steps): 39 s on 16 vCPUs (AMD EPYC).", "r²SCAN single point with band energies, 4 runs (16 atoms, 1,024 k-points, spin-polarised): from 57 s (bands at 11 k-points) to 2.3 min (bands at 338 k-points) on 16 vCPUs (AMD EPYC), summing to 5.6 min.", "Together these used 2.8 vCPU-hours."]}}